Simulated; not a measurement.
{"reaction": "SiH4 → SiH2 + H2", "what": "Reductive elimination of H–H from silane, in the gas", "about": "Each species is calculated as one uncharged molecule in vacuum, in its lowest form found, whatever its form in a real solid, liquid or vapour. Molecules are chosen to fill series, and some have never been made.", "series": ["Reductive elimination of H–H from MH4, in the gas", "Reductive elimination of H–X from SiH3X, in the gas", "Reductive elimination of H–X from SiHX3, in the gas", "Reductive elimination of H–H from SiH3Z, in the gas", "Reductive elimination of H–H from SiH2Z2, in the gas"], "method": {"program": "The DFT code, in Gaussian basis sets, with all electrons and scalar relativity (X2C).", "structures": "Shapes, conformers and spins were searched with the learned potential OrbMol-v2. The lowest few of each spin were then relaxed in PBE0-D3(BJ), which also gave the harmonic vibrations. That used x2c-TZVPPall on C and H, and the energies' basis on other atoms.", "energies": "Single points on those structures, each with a search for lower electronic states, in x2c-TZVPPall (quadruple zeta from K on) with added diffuse functions, and with no counterpoise correction. Open shells are unrestricted, and so is a singlet where that lowers it. Each species has the spin that is lowest in ωB97M-V, which is the main method. ωB97M(2) is a double hybrid.", "CCSD(T)": "On restricted Hartree–Fock orbitals, in x2c-TZVPPall, plus MP2's change on going to x2c-QZVPPall with added diffuse functions. Hf to Hg instead have cc-pwCVTZ-PP and cc-pwCVQZ-PP, with core potentials. The valence is correlated, with any shells just under it, and the rest is frozen. It isn't extrapolated to a complete basis.", "thermal_terms": "An ideal gas at 1 bar, of rigid rotors with PBE0-D3(BJ)'s unscaled harmonic vibrations. The entropy of modes under about 100 cm⁻¹ is damped by Grimme's formula. Only one conformer counts, so entropies and free energies of floppy molecules are rough. All the methods share these terms, and the spin–orbit shift.", "charges_and_bond_orders": "Intrinsic charges and spin populations come from the DFT code's own form of intrinsic atomic orbitals, and bond orders are Wiberg–Mayer indices in similar orbitals.", "spin_orbit_coupling": "Only degenerate radicals' first-order lowering is counted, from their PBE0 orbitals, or for a free atom from the DFT code's built-in PBE atom."}, "check_against_measurements": "On 16 measured enthalpies of reductive elimination (of H2, CH4, SiH4 or a halogen, mostly from groups 13 and 14), ωB97M-V is off by a mean of 11 kJ/mol (3.7%), and passes the marks that were set beforehand. Its changes between like molecules are 14% off, and 16 of the 16 clear ones have the right sign. The other methods' mean errors are PBE0-D3(BJ) 2.6% on 17, r²SCAN-D4 5.1% on 17, ωB97M(2) 2.3%, CCSD(T) 2.1% on 17. Cases that the two ωB97M functionals were probably fitted to don't count for those.", "check_of_the_search": "Of 139 random reactions that were searched again, with 2.5 times the effort and other random starts, 0 of 263 species and 2 of 32 saddles came out over 4 kJ/mol lower. The largest fall in a barrier was 41 kJ/mol (13%). The reaction enthalpies moved by a mean of 0.1 kJ/mol (0.04%). That leaves out 1 whose repeat hadn't ended.", "products_less_reactants": {"enthalpy_at_298_K_kJ_per_mol": {"ωB97M-V": 235.3, "PBE0-D3(BJ)": 251.0, "r²SCAN-D4": 255.1, "ωB97M(2)": 240.9, "CCSD(T)": 236.6}, "agreement": "The 5 values agree on its sign. They span 20 kJ/mol, or 8% of ωB97M-V's.", "its_parts_kJ_per_mol": {"ωB97M-V electronic energy": 251.7, "spin–orbit shift": 0.0, "PBE0-D3(BJ) zero-point energy": -24.5, "heating to 298 K": 8.1}, "PBE0-D3(BJ)_entropy_at_298_K_J_per_mol_K": 133, "ωB97M-V_Gibbs_energy_at_1_bar_kJ_per_mol": {"298 K": 196, "500 K": 168, "700 K": 139}, "D3(BJ)_dispersion's_part_of_PBE0's_value_kJ_per_mol": 1.8}, "barrier": {"path": "One step, in the reactant's spin, in which a hydrogen moves from the centre to the ligand, which leaves. No other mechanism was searched, and one may be faster.", "search": "It's the lowest found in 16 tries with the learned potential OrbMol-v2, refined in PBE0-D3(BJ). It was followed downhill to both sides in PBE0-D3(BJ) too.", "check_against_measurements": "A check on 9 measured activation energies (of β-hydride elimination from alkyls of B, Al and Ga, and of the decay of SiH4, Si2H6 and GeH4) missed its marks, as only 5 gave a saddle in PBE0. With ωB97M-V added for such saddles, 9 of the same cases give one, and ωB97M-V is off by a mean of 10 kJ/mol (6.3%), and most on Si2H6, whose saddle lies under its products. Its changes between like molecules are 83% off, and too few are clear for a verdict.", "notes": ["In enthalpy the saddle lies below the separate products, so parting those takes more than this barrier."], "from_the_separate_reactants_to_the_saddle_without_tunnelling": {"enthalpy_at_298_K_kJ_per_mol": {"ωB97M-V": 233.6, "PBE0-D3(BJ)": 222.5, "r²SCAN-D4": 218.6, "ωB97M(2)": 243.5, "CCSD(T)": 238.6}, "agreement": "The 5 values agree on its sign. They span 25 kJ/mol, or 11% of ωB97M-V's.", "its_parts_kJ_per_mol": {"ωB97M-V electronic energy": 244.5, "spin–orbit shift": 0.0, "PBE0-D3(BJ) zero-point energy": -11.1, "heating to 298 K": 0.1}, "PBE0-D3(BJ)_entropy_at_298_K_J_per_mol_K": 21, "ωB97M-V_Gibbs_energy_at_1_bar_kJ_per_mol": {"298 K": 227, "500 K": 223, "700 K": 219}, "D3(BJ)_dispersion's_part_of_PBE0's_value_kJ_per_mol": -0.1}, "saddle_in_PBE0-D3(BJ)": {"imaginary_wavenumber_cm⁻¹": 1111, "breaking": [{"bond": "Si–H", "length_Å": 1.524, "order": 0.73}, {"bond": "Si–H", "length_Å": 1.636, "order": 0.77}], "forming": [{"bond": "H–H", "length_Å": 1.157, "order": 0.21}], "moving_hydrogen's_intrinsic_charge_e": 0.03, "centre's_intrinsic_charge_e": 0.06, "atoms_Å": "Si 0.000 0.000 0.000; H 0.372 -0.501 -1.350; H -0.341 1.474 -0.177; H 1.194 -0.042 0.886; H 0.746 1.348 -0.551"}}, "rates": {"method": "Transition-state theory for this one path, with no tunnelling or recrossing. It's capped where the step or its reverse would outrun the collisions of hard spheres 5 Å across. It's the forward rate alone, in the high-pressure limit, so a small molecule at a reactor's pressure can be far slower, and a surface far faster. The rates aren't checked against measurements, and an error of 10 kJ/mol changes one 8-fold at 300 °C. The methods share their entropies, whose error can be tenfold too, and isn't in the spread.", "200 °C": {"log10_of_the_rate_per_s": {"ωB97M-V": -11.7, "PBE0-D3(BJ)": -10.5, "r²SCAN-D4": -10.7, "ωB97M(2)": -12.8, "CCSD(T)": -12.2}, "spread_across_methods_in_powers_of_ten": 2.3, "in_ωB97M-V": {"set_by": "the saddle", "ΔH_kJ_per_mol": 233, "log10_of_the_prefactor_of_exp(−ΔH/RT)_per_s": 14.1}}, "300 °C": {"log10_of_the_rate_per_s": {"ωB97M-V": -7.1, "PBE0-D3(BJ)": -6.1, "r²SCAN-D4": -5.7, "ωB97M(2)": -8.0, "CCSD(T)": -7.6}, "spread_across_methods_in_powers_of_ten": 2.3, "in_ωB97M-V": {"set_by": "the saddle", "ΔH_kJ_per_mol": 233, "log10_of_the_prefactor_of_exp(−ΔH/RT)_per_s": 14.2}}, "400 °C": {"log10_of_the_rate_per_s": {"ωB97M-V": -3.9, "PBE0-D3(BJ)": -3.0, "r²SCAN-D4": -2.7, "ωB97M(2)": -4.6, "CCSD(T)": -4.3}, "spread_across_methods_in_powers_of_ten": 1.9, "in_ωB97M-V": {"set_by": "the saddle", "ΔH_kJ_per_mol": 233, "log10_of_the_prefactor_of_exp(−ΔH/RT)_per_s": 14.2}}}, "species": [{"species": "SiH4", "name": "silane", "formula": "H4Si", "spin": "singlet", "starts_relaxed": {"by the learned potential": 16, "by DFT, until clearly higher": 3}, "in_PBE0-D3(BJ)": {"bonds_to_the_centre": [{"ligand": "H", "count": 4, "distances_Å": {"Si–H": 1.484}, "bond_order": 0.98, "relaxed_force_constant_N_per_m": 286, "ligand's_intrinsic_charge_e": -0.11}], "angles_degrees": {"H–Si–H": [109]}, "centre's_charge_e": {"intrinsic": 0.46, "Bader": 2.68}, "dipole_moment_D": 0.0, "highest_filled_level_eV": -9.85, "orbital_gap_eV": 9.75, "zero_point_energy_kJ_per_mol": 81.3, "entropy_at_298_K_J_per_mol_K": 205, "strongest_harmonic_infrared_bands_[cm⁻¹,km/mol]": [[904, 364], [2238, 315]], "atoms_Å": "Si 0.000 0.000 0.000; H -0.189 -1.051 -1.030; H -1.316 0.583 0.359; H 0.622 -0.597 1.207; H 0.883 1.065 -0.537"}}, {"species": "SiH2", "name": "silylene", "formula": "H2Si", "spin": "singlet", "spins_tried": ["singlet", "triplet"], "starts_relaxed": {"by the learned potential": 14, "by DFT, until clearly higher": 6}, "in_PBE0-D3(BJ)": {"bonds_to_the_centre": [{"ligand": "H", "count": 2, "distances_Å": {"Si–H": 1.525}, "bond_order": 0.98, "relaxed_force_constant_N_per_m": 239, "ligand's_intrinsic_charge_e": -0.12}], "angles_degrees": {"H–Si–H": [91]}, "centre's_charge_e": {"intrinsic": 0.23, "Bader": 1.36}, "dipole_moment_D": 0.16, "highest_filled_level_eV": -6.89, "orbital_gap_eV": 3.77, "zero_point_energy_kJ_per_mol": 30.5, "entropy_at_298_K_J_per_mol_K": 208, "strongest_harmonic_infrared_bands_[cm⁻¹,km/mol]": [[1009, 74], [2042, 479]], "atoms_Å": "Si 0.000 0.000 0.000; H -1.239 -0.856 0.246; H 0.580 -1.053 -0.939"}}, {"species": "H2", "name": "hydrogen", "formula": "H2", "smiles": "[H][H]", "spin": "singlet"}], "run_times": ["search over shapes, conformers and spins, with the learned potential OrbMol-v2, 3 runs (2 to 5 atoms): 9 to 11 s each on 4 vCPUs (AMD EPYC).", "PBE0-D3(BJ) relaxations and vibrations, in the DFT code, 3 runs (2 to 5 atoms): 3 to 23 s each on 4 vCPUs (AMD EPYC, Intel Xeon).", "single points in four functionals, with PBE0's charges and bond orders, in the DFT code, 4 runs (2 to 5 atoms): 9 to 12 s each on 4 vCPUs (AMD EPYC).", "CCSD(T) in a triple-zeta basis, and MP2 in a quadruple-zeta one, in the DFT code, 4 runs (2 to 5 atoms): 3 to 5 s each on 4 vCPUs (AMD EPYC).", "search for the saddle point, with the learned potential OrbMol-v2 (5 atoms): 46 s on 4 vCPUs (AMD EPYC).", "PBE0-D3(BJ) saddle search and vibrations, in the DFT code (5 atoms): 15 s on 4 vCPUs (AMD EPYC)."]}